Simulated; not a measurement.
{"formula": "Zr6GaP2", "space_group": "P-62m", "property": "plasma frequency and Fermi velocity", "method": {"name": "r²SCAN", "program": "The DFT code and BoltzTraP2 26.3.1", "known_error": "In our tests on 28 metals, its plasma frequencies missed the measured ones by 13% in the median and were mostly too high, most of all in the magnets Fe and FeSn, at 1.7 and 2.6 times the measured."}, "notes": ["BoltzTraP2 interpolated the bands from 108 irreducible k-points. The sums over the Fermi surface are at 300 K, without spin–orbit coupling. The plasma frequency is Drude's, unscreened. All electrons are taken to have one mean free path λ, which isn't calculated. Correlations that make electrons heavier are left out."], "structure": {"cell": {"a": 7.26, "c": 3.818}, "sites": [["Zr", "3f", 0.4136, 0, 0], ["Zr", "3g", 0.742, 0, 0.5], ["Ga", "1a", 0, 0, 0], ["P", "2d", "1/3", "2/3", 0.5]], "relaxed_in": "r²SCAN", "starting_structure": "a calculated one from the Alexandria database"}, "values": {"plasma_frequency_eV": 2.36, "rms_fermi_velocity_1e5_m_per_s": 4.09, "resistivity_times_mean_free_path_1e-16_ohm_m2": 36.9, "lowest_plasma_frequency_eV": 1.68, "highest_plasma_frequency_eV": 3.33, "resistivity_times_mean_free_path_along_best_axis_1e-16_ohm_m2": 19.3, "resistivity_times_mean_free_path_along_worst_axis_1e-16_ohm_m2": 67.8}, "ground_state": {"method": "r²SCAN", "program": "dft", "energy_above_hull_meV_per_atom": 48, "magnetic_order": "none"}, "notes_on_the_results": {"notes": ["The plasma frequency is 1.68 eV in the ab plane and 3.33 along c, with a root mean square of 2.36. On their own k-mesh, these sums have 0.25 states per eV and atom at the Fermi level.", "The resistivity times λ is 67.8 × 10⁻¹⁶ Ω m² in the ab plane and 19.3 along c, with a harmonic mean of 36.9."]}, "run_times": {"this_property": ["r²SCAN single point with band energies, 2 runs (9 atoms, 360 k-points): 21 s (bands at 56 k-points) and 24 s (bands at 108 k-points) on 4 vCPUs (AMD EPYC).", "r²SCAN single point with band energies (9 atoms, 360 k-points, bands at 320 k-points): 23 s on 16 vCPUs (Intel Xeon).", "BoltzTraP2, band interpolation and Boltzmann transport, 2 runs (9 atoms, 6 bands): 2 s (108 irreducible k-points) and 3 s (56 irreducible k-points) on 4 vCPUs (AMD EPYC).", "Together these used 9.5 vCPU-minutes."]}}